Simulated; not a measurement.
{"formula": "C14H18O2", "space_group": "P-1", "property": "electric field gradients and quadrupole couplings", "method": {"name": "r²SCAN+rVV10", "program": "dft", "known_error": "In our tests on 74 crystals, 83 quadrupole couplings of various elements lay typically 10% from the measured ones, and within 25% four times in five, though small ones can be far off."}, "notes": ["The gradients are for atoms at rest. Vzz is the tensor's principal value of largest size. A coupling is the size of eQVzz/h, for the isotope's tabulated quadrupole moment Q (Stone, IAEA, INDC(NDS)-0833, 2021). A site's number counts its element's sites in the structure's order.", "Our tests had no ²H. Where water or a CH₃, NH₃ or NH₄ group turns, a measured coupling is an average, and can be far smaller.", "The remaining notes are on the crystal's structure and ground state.", "In a crystal of molecules, the gap in r²SCAN+rVV10 was typically 35 to 45% narrower than by G₀W₀ in our tests."], "caution": "Some of these results are doubtful; see the notes after them.", "structure": {"cell": {"a": 7.974, "b": 8.258, "c": 8.27, "alpha": 98.7, "beta": 100.72, "gamma": 90.77}, "sites": [["C", "2i", 0.0275, 0.2688, 0.0517], ["C", "2i", 0.0552, 0.8447, 0.2558], ["C", "2i", 0.0753, 0.7086, 0.1141], ["C", "2i", 0.092, 0.2957, 0.5475], ["C", "2i", 0.1045, 0.1717, 0.6696], ["C", "2i", 0.1734, 0.1911, 0.0792], ["C", "2i", 0.2687, 0.3831, 0.5659], ["C", "2i", 0.2701, 0.2111, 0.8067], ["C", "2i", 0.2756, 0.118, 0.9531], ["C", "2i", 0.305, 0.3944, 0.8593], ["C", "2i", 0.308, 0.4838, 0.7377], ["C", "2i", 0.3499, 0.6629, 0.7607], ["C", "2i", 0.4044, 0.2534, 0.5616], ["C", "2i", 0.4122, 0.1659, 0.7104], ["H", "2i", 0.0266, 0.6819, 0.8405], ["H", "2i", -0.0021, 0.3868, 0.572], ["H", "2i", 0.0496, 0.96, 0.2046], ["H", "2i", 0.0481, 0.5876, 0.1451], ["H", "2i", 0.0494, 0.2324, 0.4199], ["H", "2i", 0.1206, 0.0504, 0.6007], ["H", "2i", 0.2106, 0.7102, 0.1047], ["H", "2i", 0.2282, 0.1807, 0.2076], ["H", "2i", 0.2343, -0.0107, 0.9064], ["H", "2i", 0.259, 0.7254, 0.6773], ["H", "2i", 0.2692, 0.4586, 0.468], ["H", "2i", 0.2973, 0.8891, 0.348], ["H", "2i", 0.3328, 0.4449, 0.9909], ["H", "2i", 0.355, 0.7206, 0.8894], ["H", "2i", 0.3778, 0.16, 0.4499], ["H", "2i", 0.4081, 0.1129, 1.0157], ["H", "2i", 0.4751, 0.6851, 0.7295], ["H", "2i", 0.4688, 0.6921, 0.4342], ["O", "2i", 0.1979, 0.8552, 0.3904], ["O", "2i", 0.4765, 0.9292, 0.2508]], "relaxed_in": "r²SCAN+rVV10", "starting_structure": "a measured one from the Crystallography Open Database"}, "values": {"sites": {"C1": {"Vzz_1e21_V_per_m2": 2.47, "asymmetry": 0.63}, "C2": {"Vzz_1e21_V_per_m2": 3.39, "asymmetry": 0.29}, "C3": {"Vzz_1e21_V_per_m2": -0.37, "asymmetry": 0.96}, "C4": {"Vzz_1e21_V_per_m2": 0.69, "asymmetry": 0.98}, "C5": {"Vzz_1e21_V_per_m2": -1.03, "asymmetry": 0.78}, "C6": {"Vzz_1e21_V_per_m2": 2.38, "asymmetry": 0.66}, "C7": {"Vzz_1e21_V_per_m2": 0.51, "asymmetry": 0.76}, "C8": {"Vzz_1e21_V_per_m2": -0.45, "asymmetry": 0.94}, "C9": {"Vzz_1e21_V_per_m2": -0.85, "asymmetry": 0.97}, "C10": {"Vzz_1e21_V_per_m2": -1.89, "asymmetry": 0.83}, "C11": {"Vzz_1e21_V_per_m2": 2.76, "asymmetry": 0.61}, "C12": {"Vzz_1e21_V_per_m2": 0.56, "asymmetry": 0.77}, "C13": {"Vzz_1e21_V_per_m2": -0.42, "asymmetry": 0.95}, "C14": {"Vzz_1e21_V_per_m2": 5.77, "asymmetry": 0.17}, "H1": {"Vzz_1e21_V_per_m2": 2.85, "asymmetry": 0.07, "isotope": "2H", "quadrupole_coupling_size_MHz": 0.197, "highest_NQR_line_MHz": 0.151}, "H2": {"Vzz_1e21_V_per_m2": 2.76, "asymmetry": 0.01, "isotope": "2H", "quadrupole_coupling_size_MHz": 0.191, "highest_NQR_line_MHz": 0.144}, "H3": {"Vzz_1e21_V_per_m2": 2.55, "asymmetry": 0.05, "isotope": "2H", "quadrupole_coupling_size_MHz": 0.176, "highest_NQR_line_MHz": 0.134}, "H4": {"Vzz_1e21_V_per_m2": 2.7, "asymmetry": 0.03, "isotope": "2H", "quadrupole_coupling_size_MHz": 0.187, "highest_NQR_line_MHz": 0.141}, "H5": {"Vzz_1e21_V_per_m2": 2.76, "asymmetry": 0.01, "isotope": "2H", "quadrupole_coupling_size_MHz": 0.191, "highest_NQR_line_MHz": 0.143}, "H6": {"Vzz_1e21_V_per_m2": 2.53, "asymmetry": 0.02, "isotope": "2H", "quadrupole_coupling_size_MHz": 0.175, "highest_NQR_line_MHz": 0.132}, "H7": {"Vzz_1e21_V_per_m2": 2.72, "asymmetry": 0.04, "isotope": "2H", "quadrupole_coupling_size_MHz": 0.188, "highest_NQR_line_MHz": 0.143}, "H8": {"Vzz_1e21_V_per_m2": 2.89, "asymmetry": 0.06, "isotope": "2H", "quadrupole_coupling_size_MHz": 0.2, "highest_NQR_line_MHz": 0.153}, "H9": {"Vzz_1e21_V_per_m2": 2.71, "asymmetry": 0.03, "isotope": "2H", "quadrupole_coupling_size_MHz": 0.187, "highest_NQR_line_MHz": 0.142}, "H10": {"Vzz_1e21_V_per_m2": 2.71, "asymmetry": 0.03, "isotope": "2H", "quadrupole_coupling_size_MHz": 0.187, "highest_NQR_line_MHz": 0.142}, "H11": {"Vzz_1e21_V_per_m2": 2.72, "asymmetry": 0.0, "isotope": "2H", "quadrupole_coupling_size_MHz": 0.188, "highest_NQR_line_MHz": 0.141}, "H12": {"Vzz_1e21_V_per_m2": 3.49, "asymmetry": 0.15, "isotope": "2H", "quadrupole_coupling_size_MHz": 0.241, "highest_NQR_line_MHz": 0.19}, "H13": {"Vzz_1e21_V_per_m2": 2.89, "asymmetry": 0.08, "isotope": "2H", "quadrupole_coupling_size_MHz": 0.2, "highest_NQR_line_MHz": 0.154}, "H14": {"Vzz_1e21_V_per_m2": 2.81, "asymmetry": 0.03, "isotope": "2H", "quadrupole_coupling_size_MHz": 0.194, "highest_NQR_line_MHz": 0.147}, "H15": {"Vzz_1e21_V_per_m2": 2.7, "asymmetry": 0.03, "isotope": "2H", "quadrupole_coupling_size_MHz": 0.186, "highest_NQR_line_MHz": 0.141}, "H16": {"Vzz_1e21_V_per_m2": 2.74, "asymmetry": 0.03, "isotope": "2H", "quadrupole_coupling_size_MHz": 0.19, "highest_NQR_line_MHz": 0.144}, "H17": {"Vzz_1e21_V_per_m2": 2.77, "asymmetry": 0.02, "isotope": "2H", "quadrupole_coupling_size_MHz": 0.191, "highest_NQR_line_MHz": 0.145}, "H18": {"Vzz_1e21_V_per_m2": 2.71, "asymmetry": 0.03, "isotope": "2H", "quadrupole_coupling_size_MHz": 0.187, "highest_NQR_line_MHz": 0.142}, "O1": {"Vzz_1e21_V_per_m2": -16.3, "asymmetry": 0.94, "Vzz_axis": "at 90° to the line to its nearest atom, an H", "isotope": "17O", "quadrupole_coupling_size_MHz": 10.1, "highest_NQR_line_MHz": 2.69}, "O2": {"Vzz_1e21_V_per_m2": -16.1, "asymmetry": 0.17, "Vzz_axis": "at 87° to its shortest bond (to C)", "isotope": "17O", "quadrupole_coupling_size_MHz": 9.96, "highest_NQR_line_MHz": 2.97}}}, "ground_state": {"method": "r²SCAN+rVV10", "program": "dft", "energy_above_hull_meV_per_atom": 159, "magnetic_order": "none"}, "notes_on_the_results": {"notes": ["By Löwdin's projections, O1's p orbital along the axis of Vzz holds 1.92 electrons, and the two across it 1.50 each on average; O2's p orbital along the axis of Vzz holds 1.82 electrons, and the two across it 1.46 each on average. These counts move charge from anions to cations, so they compare only between sites with like neighbours, and to about 0.03 electron. In our tests such counts followed large changes of a gradient, but not always those of about 10%.", "Where the asymmetry is near 1, Vzz's sign and axis say little.", "The remaining notes are on the crystal's structure and ground state.", "Its volume ends 8% smaller than in the measured structure from which it began. The calculation leaves out thermal and zero-point expansion."]}, "run_times": {"this_property": ["r²SCAN+rVV10 single point with electric field gradients (68 atoms, 90 k-points): 22 s on 16 vCPUs (Intel Xeon).", "r²SCAN+rVV10 single point (68 atoms, 90 k-points): 40 s on 16 vCPUs (Intel Xeon).", "Together these used 17 vCPU-minutes."]}}